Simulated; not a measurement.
{"formula": "CaHfSb2", "space_group": "R3m", "property": "Bader charges", "method": {"name": "r²SCAN+rVV10, with Bader's analysis of the density", "program": "our DFT code", "known_error": "In our tests on over 100 crystals, our DFT code's and VASP's mean charges of an element differed by 0.01 e in the median, and by about 0.3 e at most, in perchlorates, where our DFT code's match a calculation with all the electrons."}, "notes": ["Sites are numbered by element in the order of the structure's list, and are given only where an element's atoms differ by 0.05 e or more.", "A Bader charge is not an oxidation state: in a salt it's usually smaller, and in an alloy it also counts how the atoms share the space.", "Our own script averages the atoms' charges, and gives any maximum of the density on a bond between two like atoms of a non-metal or metalloid to those atoms.", "Electrons between the atoms, as in an electride, count as an atom's unless the density has a maximum there.", "The values leave out spin–orbit coupling."], "structure": {"cell": {"a": 4.177, "c": 22.249}, "sites": [["Ca", "3a", 0, 0, 0], ["Hf", "3a", 0, 0, 0.1698], ["Sb", "3a", 0, 0, 0.5755], ["Sb", "3a", 0, 0, 0.7613]], "relaxed_in": "r²SCAN+rVV10", "starting_structure": "a calculated one from the Alexandria database"}, "values": {"mean_charges_e": {"Ca": 1.39, "Hf": 1.62, "Sb": -1.51}, "charges_of_unlike_sites_e": {"Sb1": -1.54, "Sb2": -1.47}, "mean_basin_volumes_Å3": {"Ca": 15.3, "Hf": 16.2, "Sb": 40.3}}, "ground_state": {"method": "r²SCAN+rVV10", "program": "our DFT code", "energy_above_hull_meV_per_atom": 60, "magnetic_order": "none"}, "notes_on_the_results": {"notes": ["The remaining notes are on the crystal's structure and ground state.", "The crystal lies 60 meV per atom above another structure of this formula, one from Alexandria in space group R-3m."]}, "run_times": {"this_property": ["Our DFT code, r²SCAN+rVV10 single point with Bader charges (4 atoms, 2,048 k-points): 68 s on 4 vCPUs (Intel Xeon)."]}}